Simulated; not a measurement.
{"step": "Si–H → bare Si + H in a nearby bond", "site": "a dangling bond on Si, backed by three Si (a centre of the Pb family)", "place": "0.8 Å into the Si from interface 1, Si(001) under Si₂N₂O", "stack": "Si₂N₂O on Si(001)", "series": ["H that leaves one passivated site, to end in a nearby bond (at H119, a dangling bond on Si, backed by three Si (a centre of the Pb family)) in a stack of Si₂N₂O on Si(001), by the charge", "the step X–H → bare X + H in a nearby bond (X is the site's own atom), at the dangling bonds in a stack of Si₂N₂O on Si(001)"], "model": "The clean cell has 244 atoms and is 11.5 × 11.5 Å in the plane. It repeats 18 Å of Si and 10 Å of amorphous Si₂N₂O, with no vacuum. In the plane the Si has r²SCAN's lattice constant (a = 5.444 Å). The film is one small, fully bonded network of about 2.9 g/cm³, which stands in for the glass. The channel's atoms with one, two and three bonds to O or N number 2, 6 and 1 at interface 1, and 2, 6 and 1 at interface 2. The cell is one of 48 networks that were annealed by switching bonds under a model of springs, with eight H atoms on chosen sorts of site. The learned potential PET-MAD relaxed the lowest, and r²SCAN chose among eight for a low energy, a clean gap, a small field in the channel and a usual density. The first choice broke bonds as it aged, and this is a later one. The cell was aged until 47 anneals and pushes with PET-MAD proposed nothing that r²SCAN put 0.01 eV lower. r²SCAN then relaxed its atoms and its period. A real interface has many local structures, and this is only one.", "method": "Plane-wave PAW DFT in our DFT code, with waves that fade out about a cutoff of 510 eV and end at 561, the one k-point (¼, ¼, ¼) and 0.01 eV of Gaussian smearing. A model of springs sketched routes for this step, with its possible partners and the sides from which they meet. A learned potential followed those, and proposed 4 routes. The meta-GGA r²SCAN took a single point at each one's top, and relaxed the ends of each, with all atoms free in a fixed lattice. It ran a climbing-image nudged elastic band of five inner images on 3 of them, and the one with about the lowest top is given, with a preference for the named bonds and for low ends. The screened hybrid HSE06 then relaxed that route's ends and band again. The values in the double range-separated hybrid HISS are single points on HSE06's structures. The values in the GGA RPBE are single points on r²SCAN's structures. The periodic images of each stage's fitted dipole are removed by this study's own model of layered dielectrics. Every functional's start, top and end were solved with a search for lower electronic states. This is one step at one site of one model, and another mechanism can be lower. The energies have no vibrations, tunnelling or temperature.", "known_errors": "Against 10 measured activation energies of H₂'s reaction with dangling bonds and of the H's loss, with zero-point terms, HSE06 was 0.35 eV off on average (16% of their size). That missed our marks, but beat predicting no change between like cases. The others' mean misses were: HISS 0.36 eV (17%), r²SCAN 0.39 eV (18%). At the Si and Ge of a channel, its barriers counted from H₂ in the gas were on average 0.33 eV too low (21%), and its energies to free an H atom 0.48 eV too high (18%). Some of the measured barriers count from H₂ dissolved in the oxide, which could move that first error by 0.1 eV (6%) either way. Those are all in Si, SiGe, SiC or SiO₂, and no other material's, passivant's or step's energy was checked. In 162 cases drawn at random, a wider search from another seed found a top over 0.1 eV lower in r²SCAN for 11, by up to 1.05 eV (65% of its barrier). In 124 cases, VASP's r²SCAN barrier on the same structures differed by 0.01 eV on average (0.9%).", "notes": ["In r²SCAN the path passes a well of at least 0.68 eV, so it is more than one step, and only one of its tops was climbed."], "conventions": "The reaction energy is the end's less the start's. Each is this route's own local minimum, with the reactants or the products side by side, and their lowest form can lie well under it. Atoms keep their numbers in the clean stack, but for added ones and the site's own H, which follow those, and z runs across the layers. Each near atom is given in one periodic image, so a bond may cross the cell's edge. An IAO charge is an atom's charge in our DFT code's intrinsic atomic orbitals.", "bonds_in_HSE06": {"broken": ["Si100–Si109", "Si115–H245"], "formed": ["Si100–H245", "Si109–H245"]}, "barrier_eV": {"HSE06": 2.7, "HISS": 2.94, "r²SCAN": 2.62, "RPBE": 2.44}, "reverse_barrier_eV": {"HSE06": 0.88, "HISS": 0.98, "r²SCAN": 0.87, "RPBE": 0.75}, "reaction_energy_eV": {"HSE06": 1.81, "HISS": 1.97, "r²SCAN": 1.75, "RPBE": 1.69}, "agreement_of_the_functionals": {"spread_of_the_barrier": "0.50 eV, or 19% of HSE06's barrier", "all_give_the_reaction_energy_one_sign": true}, "paths": {"HSE06": {"distance_along_it_angstrom": [0.0, 1.42, 3.0, 3.0, 4.45, 5.53, 7.04], "uncorrected_energy_eV": [0.0, 1.85, 1.75, 1.75, 1.95, 2.7, 1.81], "lengths_angstrom": {"Si100–Si109": [2.37, 2.39, 2.37, 2.37, 2.39, 2.69, 3.13], "Si100–H245": [2.97, 1.74, 1.61, 1.61, 1.68, 1.54, 1.66], "Si109–H245": [3.66, 2.72, 3.22, 3.22, 2.71, 1.86, 1.6], "Si115–H245": [1.48, 1.54, 1.64, 1.64, 1.56, 1.98, 3.23]}}, "r²SCAN": {"distance_along_it_angstrom": [0.0, 1.41, 2.31, 3.58, 4.3, 5.53, 7.09], "uncorrected_energy_eV": [0.0, 1.8, 2.09, 1.41, 1.66, 2.62, 1.75], "lengths_angstrom": {"Si100–Si109": [2.37, 2.38, 2.38, 2.37, 2.37, 2.58, 3.13], "Si100–H245": [2.97, 1.75, 1.54, 1.8, 1.79, 1.58, 1.65], "Si109–H245": [3.64, 2.74, 2.81, 3.46, 2.99, 1.82, 1.6], "Si115–H245": [1.48, 1.54, 1.62, 1.57, 1.6, 2.13, 3.22]}}}, "hydrogen's_vibrations_in_r²SCAN": {"moving_atoms_with_all_others_held": ["H245"], "harmonic_modes_per_cm": {"start": [618, 687, 2202], "top": ["283i", 685, 1661], "end": [663, 872, 1838]}, "zero_point_energy_to_add_eV": {"barrier": {"H": -0.072, "D": -0.051}, "reverse_barrier": {"H": -0.064, "D": -0.045}, "reaction_energy": {"H": -0.008, "D": -0.006}}}, "rates": {"about": "Estimates as (kT/h) exp(−barrier/kT), with any zero-point term above, and with no entropy or tunnelling. They are for atoms that already lie as at that end, so the supply of a reactant isn't in them. A barrier under 0.15 eV has none, nor has a path with no top between its ends, or an end that is held or that lies over a dip. The isotope ratio is from the harmonic partition functions of the modes above. An error of 0.1 eV is a factor of 18 at 125 °C, and of 6 at 400 °C.", "forward at 125 °C": {"log10_per_second": {"HSE06": -20.3, "HISS": -23.4, "r²SCAN": -19.3, "RPBE": -17.1}, "spread_in_decades": 6.3, "rate_over_that_with_D_for_every_moving_H": 2.1}, "forward at 400 °C": {"log10_per_second": {"HSE06": -6.5, "HISS": -8.3, "r²SCAN": -5.9, "RPBE": -4.6}, "spread_in_decades": 3.7, "rate_over_that_with_D_for_every_moving_H": 1.7}, "reverse at 125 °C": {"log10_per_second": {"HSE06": 2.6, "HISS": 1.3, "r²SCAN": 2.7, "RPBE": 4.2}, "spread_in_decades": 2.9, "rate_over_that_with_D_for_every_moving_H": 1.8}, "reverse at 400 °C": {"log10_per_second": {"HSE06": 7.0, "HISS": 6.3, "r²SCAN": 7.1, "RPBE": 8.0}, "spread_in_decades": 1.7, "rate_over_that_with_D_for_every_moving_H": 1.6}}, "electrons_in_HSE06": {"gap of Si, eV": 1.13, "start": {"iao_charges": {"H245": -0.1, "Si115": 0.1, "Si100": -0.09, "Si109": 0.96}}, "top": {"iao_charges": {"H245": 0.01, "Si115": -0.25, "Si100": 0.07, "Si109": 1.01}, "localised orbitals over the valence edge of Si": [{"eV": 0.16, "spin": "both", "filling": 1.0, "largest_shares": {"Si115": 0.34, "Si118": 0.07, "Si116": 0.06}}]}, "end": {"iao_charges": {"H245": -0.17, "Si115": -0.26, "Si100": 0.18, "Si109": 1.15}, "localised orbitals over the valence edge of Si": [{"eV": 0.18, "spin": "both", "filling": 1.0, "largest_shares": {"Si115": 0.34, "Si118": 0.07, "Si116": 0.06, "Si100": 0.06}}]}}, "ends_in_HSE06": {"start": [{"atom": "H245", "bonds_angstrom": {"Si115": 1.476}}, {"atom": "Si115", "bonds_angstrom": {"H245": 1.476, "Si100": 2.346, "Si106": 2.437, "Si118": 2.448}, "bond_angles_degrees": [99.4, 103.0, 109.2, 111.6, 113.1, 118.6]}, {"atom": "Si100", "bonds_angstrom": {"Si92": 2.319, "Si115": 2.346, "Si109": 2.371, "Si93": 2.443}, "bond_angles_degrees": [100.4, 105.2, 107.2, 112.0, 112.8, 118.2]}, {"atom": "Si109", "bonds_angstrom": {"O237": 1.655, "N157": 1.806, "Si100": 2.371, "Si105": 2.448}, "bond_angles_degrees": [99.6, 104.8, 108.8, 110.8, 111.8, 119.2]}], "end": [{"atom": "H245", "bonds_angstrom": {"Si109": 1.595, "Si100": 1.655}, "bond_angles_degrees": [148.3]}, {"atom": "Si115", "bonds_angstrom": {"Si100": 2.312, "Si106": 2.475, "Si118": 2.486}, "bond_angles_degrees": [83.5, 106.3, 110.1]}, {"atom": "Si100", "bonds_angstrom": {"H245": 1.655, "Si115": 2.312, "Si92": 2.331, "Si93": 2.43}, "bond_angles_degrees": [85.5, 100.4, 107.8, 113.9, 117.5, 122.7]}, {"atom": "Si109", "bonds_angstrom": {"H245": 1.595, "O237": 1.629, "N157": 1.745, "Si105": 2.423}, "bond_angles_degrees": [87.5, 96.8, 106.3, 113.2, 114.9, 127.5]}]}, "near_atoms_in_HSE06_angstrom": {"start": {"H245": [-1.54, -1.04, 1.03], "Si100": [-0.04, -0.2, -1.4], "Si109": [1.76, 0.25, 0.08], "Si115": [-1.86, 0.03, 0.07], "O237": [1.46, -0.9, 1.24], "N157": [1.65, 1.91, 0.78], "Si118": [-1.82, 2.2, 1.21], "Si92": [-0.09, 1.6, -2.86], "Si216": [1.08, 2.16, 2.44], "Si93": [-0.07, -2.36, -2.55], "Si189": [1.69, -2.19, 2.18], "N155": [1.31, 0.92, 3.54], "Si110": [1.81, 3.47, -0.16], "Si106": [-3.77, -0.5, -1.35], "Si105": [3.77, -0.39, -1.16], "O236": [-2.3, -3.39, 0.76], "N161": [0.77, -1.9, 3.69], "N136": [-3.34, -1.38, 2.72], "Si190": [-2.74, -2.94, 2.24], "N173": [-3.32, 2.77, 1.84], "O239": [-1.46, -3.22, 3.2], "Si83": [1.88, 1.48, -4.13], "Si89": [-2.01, 1.47, -4.19], "O224": [-1.54, -0.9, 4.54], "Si95": [3.81, 1.41, -2.74], "N166": [4.07, 0.74, 2.75], "N137": [-5.28, 0.29, 1.38]}, "top, those over 0.1 Å from the start": {"H245": [0.0, 0.0, 0.0], "Si100": [-0.25, -0.25, -1.49], "Si115": [-1.94, -0.22, 0.35], "O237": [1.56, -0.89, 1.24]}, "end, those over 0.1 Å from the start": {"H245": [1.09, 0.03, -0.95], "Si100": [-0.46, -0.26, -1.47], "Si109": [2.07, 0.32, 0.27], "Si115": [-1.85, -0.21, 0.37], "Si106": [-3.64, -0.49, -1.32], "Si105": [3.89, -0.37, -1.18]}}, "other_routes_in_r²SCAN": ["Its top lies 0.02 eV over the given one's.", "Its top lies 0.12 eV over the given one's.", "Its end relaxed to the start's bonds, or most of the way."], "run_times": ["r²SCAN relaxation in our DFT code (244 atoms): 43 s on 16 vCPUs (AMD EPYC).", "r²SCAN single point with a search for lower states in our DFT code, 6 runs (244 atoms): 87 to 644 s each on 16 vCPUs (AMD EPYC, AMD EPYC 9755, Intel Xeon, Intel Xeon Platinum 8375C, Intel Xeon Platinum 8488C).", "sketches of the reaction's routes from a model of springs: 4 s on 2 vCPUs (Intel Xeon).", "searches for saddles and their ends with a learned potential, and not DFT (244 atoms): 11 s on one shared H100.", "r²SCAN single point in our DFT code, 4 runs (244 atoms): 37 to 69 s each on 16 vCPUs (AMD EPYC, Intel Xeon).", "r²SCAN relaxation of a reaction's end in our DFT code, 8 runs (244 atoms): 70 to 613 s each on 16 vCPUs (AMD EPYC, AMD EPYC 9755, Intel Xeon, Intel Xeon Platinum 8375C).", "r²SCAN elastic band in our DFT code, 3 runs (244 atoms): 799 to 1,701 s each on 16 vCPUs (Intel Xeon, Intel Xeon 6975P-C).", "HSE06 relaxation in our DFT code (244 atoms): 251 s on 16 vCPUs (AMD EPYC).", "HSE06 single point with a search for lower states in our DFT code, 2 runs (244 atoms): 364 to 1,188 s each on 32 vCPUs (AMD EPYC, Intel Xeon).", "HSE06 relaxation of a reaction's end in our DFT code, 2 runs (244 atoms): 259 to 456 s each on 16 vCPUs (AMD EPYC 9755, Intel Xeon).", "HSE06 elastic band in our DFT code (244 atoms): 1,809 s on 32 vCPUs (AMD EPYC).", "HSE06 single point with a search for lower states in our DFT code, 4 runs (244 atoms): 33 to 44 s each on one H100.", "HISS single point with a search for lower states in our DFT code, 3 runs (244 atoms): 365 to 962 s each on 32 vCPUs (AMD EPYC, Intel Xeon).", "HISS single point with a search for lower states in our DFT code, 3 runs (244 atoms): 56 to 70 s each on one H100.", "RPBE single point with a search for lower states in our DFT code, 6 runs (244 atoms): 56 to 233 s each on 16 vCPUs (AMD EPYC, AMD EPYC 9755, Intel Xeon).", "r²SCAN displacements of hydrogen in our DFT code, 3 runs (244 atoms): 129 to 273 s each on 16 vCPUs (AMD EPYC, AMD EPYC 9755)."]}